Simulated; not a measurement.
{"material": "amorphous SiO₂/largely crystalline HfO₂ with an oxide layer of 50% Mo and 50% Yb", "family": "dipole layers between amorphous silica and largely crystalline hafnia", "design": {"dopant": "Yb", "codopant": "Mo", "share": 50}, "added_cations_1e14_per_cm2": {"Mo": 3.63, "Yb": 3.63}, "method": "Learned potentials made this structure. NEP89 quenched the two films, and PET-MAD relaxed them, and then, with every mass set to 25 u, melted the middle of the stack at 5000 K, held it at 3200 K for 4.5 ps, cooled it to 1400 K in 9 ps and then to 100 K, and relaxed it. r²SCAN in VASP at 420 eV (PAW, Γ point, dipole correction) then relaxed it for up to 12 steps, towards 0.12 eV/Å. Atoms tagged 0 stayed where the potentials put them, and those tagged 2 moved as one body. A threshold shift is the vacuum step of a blank, which is the same stack with a layer of HfO₂, less this stack's. The learned potential is poor for open 4f shells, so it melted Lu in place of Yb, and only the DFT relaxation tells the two apart. There Yb is trivalent, with its 4f electrons held in the core, so their levels are left out of the gap. Our DFT code has no PAW file of Eu, Gd or Yb with 4f in the core, so VASP calculated these cells. The undoped ones are our DFT code's.", "check_against_measurements": "This method missed its check: for six elements, differences between mean shifts were 0.32 V off, where 0.25 was allowed and predicting no change gives 0.44. That supports a large change's direction, and not its size. The other quantities are unchecked. No measured shift was compared for Mo. No measured shift was compared for Yb.", "limits": "There is no silicon channel, gate metal or fixed charge, and the layer was put at the interface by hand. The potentials have no explicit long-range electrostatics. PET-MAD's energies favour large dipoles more than r²SCAN's do, so it probably exaggerates differences between layers. The slab's free faces can set its gap. The melt's height is fixed by an assumed volume for each oxide, which the added thickness mostly repeats.", "note": "This is one small glass. Its step scatters from glass to glass by 0.6 to 1.2 V, depending on the layer, so only the mean of many is a prediction. A state's shares are of its weight inside VASP's PAW spheres, and another division would give other shares.", "zero_of_the_shifts": "The blank only adds HfO₂ to HfO₂, which should shift nothing, yet its vacuum step lies 0.26 ± 0.05 V from that of the stack with no layer, for an unknown cause. So the zero of these shifts is unsure by about that much, and those from the blank were mostly more negative than the measured ones. This layer's mean shift is negative from the blank and positive from the stack with no layer, so the calculation doesn't show which way it moves a threshold.", "threshold_shift_of_all_cells_V": {"mean": -0.118, "standard_error": 0.078, "cells": 128, "mean_from_the_stack_with_no_layer": 0.147}, "r2SCAN": {"vacuum_step_hafnia_less_silica_eV": -2.178, "slab_gap_eV": 1.132, "highest_filled_state_shares": {"Si": 0.01, "O": 0.98, "Hf": 0.0, "Yb": 0.01, "Mo": 0.0}, "lowest_empty_state_shares": {"Si": 0.0, "O": 0.21, "Hf": 0.09, "Yb": 0.01, "Mo": 0.69}, "threshold_shift_V": 0.93, "largest_force_left_eV_per_angstrom": 0.51, "dopants": {"Mo": {"effective_coordination_number": 4.46, "oxygen_bond_angstrom": 1.823, "share_of_its_oxygens_on_Si": 0.26, "share_of_its_oxygens_on_Hf": 0.47}, "Yb": {"effective_coordination_number": 5.12, "oxygen_bond_angstrom": 2.186, "share_of_its_oxygens_on_Si": 0.44, "share_of_its_oxygens_on_Hf": 0.39}}, "Si_O_Si_bridges": 41, "oxygens_on_one_Si": 14, "O_O_bonds": 0}, "structure_from_the_learned_potentials": {"cell_angstrom": [10.5, 10.5, 30.0], "elements": "Si O O O O O O Si O Si O O Si O Si Si O O O O O O O Si O Si Si Si O Si O O Si O Si O O O Si Si O O O O O O Si Si O O O O O O Si Si O O O O O Si Si O O O O Si O Si O Si Hf O O Hf O O Hf Hf Hf O O Hf O O Hf O O O O O O Hf Hf O O Hf O O O O O O O O Hf O O Hf O O Hf Hf O O Hf O O O O O O Hf O Hf O O O Hf O O O Hf Hf Hf Hf O O O O O Hf Hf O O O O O Yb O O O Mo O O O Mo O O Mo Yb O O O O Yb O Yb Mo", "tags": "11101010101011101001100101010110001111101001011000011100110100110100000121111222111222112121221211121112111222122122121122212111121221212121222211111111111111111111111111", "positions_angstrom": [[2.961, 10.129, 15.494], [2.598, 2.59, 11.786], [1.805, 2.498, 19.246], [4.388, 4.452, 6.167], [8.07, 8.168, 11.746], [7.135, 4.186, 6.1], [0.394, 9.729, 12.114], [8.097, 5.47, 6.476], [4.279, 0.441, 11.536], [2.338, 1.19, 5.912], [6.415, 1.449, 9.867], [5.652, 2.505, 7.545], [5.967, 7.784, 9.652], [6.88, 6.452, 10.053], [6.389, 5.171, 14.537], [0.326, 8.301, 8.537], [2.213, 6.228, 15.761], [5.387, 7.601, 8.145], [7.51, 8.94, 7.078], [2.835, 8.837, 12.066], [9.141, 5.788, 11.802], [2.685, 3.723, 7.88], [7.8, 0.941, 7.669], [1.149, 3.061, 11.207], [9.202, 10.196, 5.523], [6.696, 2.541, 11.035], [0.176, 9.542, 5.854], [8.09, 6.768, 12.563], [9.549, 5.746, 5.775], [3.887, 1.941, 11.053], [6.96, 9.039, 9.622], [5.148, 8.707, 5.883], [6.307, 1.23, 8.316], [0.181, 9.492, 7.468], [1.339, 8.627, 11.461], [9.013, 2.095, 14.222], [9.425, 8.159, 9.379], [0.919, 7.126, 11.999], [7.306, 5.087, 9.251], [5.132, 10.328, 6.139], [6.476, 3.601, 14.839], [1.743, 5.409, 5.939], [5.978, 4.854, 8.381], [0.035, 2.524, 12.244], [0.517, 6.892, 7.746], [3.58, 1.902, 9.475], [0.236, 5.694, 12.086], [0.481, 6.482, 6.172], [0.49, 7.967, 5.387], [2.345, 2.781, 5.454], [3.814, 0.568, 5.594], [4.818, 8.198, 10.696], [1.386, 8.577, 9.776], [6.826, 5.822, 13.065], [2.765, 4.144, 6.309], [6.256, 7.944, 6.814], [7.459, 3.838, 10.326], [0.288, 4.954, 13.568], [8.501, 5.274, 8.051], [5.139, 2.89, 11.516], [6.557, 0.323, 5.476], [7.849, 10.387, 6.407], [4.367, 9.275, 11.845], [8.828, 0.003, 10.577], [1.267, 0.123, 5.282], [1.048, 2.498, 9.676], [5.297, 0.058, 7.765], [2.272, 2.344, 8.625], [1.971, 1.234, 7.495], [5.749, 4.013, 6.991], [7.004, 6.656, 6.196], [8.408, 9.003, 10.332], [10.056, 2.344, 24.283], [9.838, 9.261, 18.689], [7.143, 4.039, 20.928], [0.666, 5.912, 20.624], [9.895, 0.614, 20.795], [3.658, 4.093, 24.709], [2.216, 7.591, 23.188], [4.807, 5.841, 24.276], [5.756, 10.009, 17.244], [6.381, 1.074, 18.21], [2.858, 3.967, 17.598], [10.054, 5.843, 24.291], [6.056, 5.842, 22.691], [6.098, 0.591, 24.657], [0.323, 2.336, 20.674], [4.202, 2.238, 19.542], [8.907, 7.594, 24.718], [6.823, 0.631, 20.896], [8.91, 0.6, 24.718], [2.003, 0.53, 20.924], [8.908, 4.092, 24.713], [4.805, 9.339, 24.281], [2.838, 0.572, 19.007], [0.806, 9.336, 22.706], [7.323, 6.009, 19.084], [8.609, 4.367, 19.42], [4.688, 4.72, 19.773], [0.849, 4.095, 24.656], [4.825, 5.789, 14.822], [1.928, 9.18, 19.067], [9.964, 7.678, 20.774], [3.334, 9.34, 22.894], [1.999, 7.586, 21.081], [1.287, 0.754, 17.733], [3.199, 7.7, 19.414], [8.585, 2.344, 22.894], [0.85, 0.593, 24.656], [7.471, 7.593, 23.184], [6.349, 0.639, 15.657], [3.658, 7.591, 24.708], [10.057, 9.343, 24.293], [6.086, 5.918, 20.613], [8.584, 9.345, 22.907], [3.33, 5.842, 22.892], [0.467, 9.466, 20.564], [0.813, 2.342, 22.7], [9.924, 4.205, 21.031], [6.964, 8.916, 18.744], [0.804, 5.846, 22.704], [3.337, 2.34, 22.899], [6.099, 4.098, 24.656], [6.209, 2.258, 19.824], [3.659, 0.589, 24.712], [6.064, 9.289, 20.517], [9.898, 5.883, 19.021], [9.434, 1.318, 16.743], [2.264, 5.865, 19.22], [7.472, 0.594, 23.19], [4.46, 9.748, 19.369], [8.583, 5.844, 22.903], [6.098, 7.588, 24.652], [8.639, 7.644, 19.191], [7.469, 4.095, 23.184], [10.321, 10.09, 16.871], [4.805, 2.342, 24.288], [1.388, 9.822, 15.62], [6.059, 2.348, 22.706], [7.316, 7.658, 21.036], [0.848, 7.594, 24.666], [6.059, 9.338, 22.699], [2.22, 4.091, 23.183], [2.222, 0.59, 23.185], [3.574, 0.678, 14.487], [7.197, 3.338, 18.378], [8.931, 7.321, 17.111], [2.037, 4.166, 21.003], [4.092, 7.237, 17.534], [9.432, 0.698, 12.371], [4.797, 7.485, 20.574], [1.155, 2.599, 15.074], [3.725, 10.373, 16.995], [10.244, 3.356, 14.405], [8.893, 9.372, 15.523], [3.594, 8.568, 15.126], [5.411, 9.365, 13.057], [8.039, 7.75, 15.668], [6.407, 8.416, 16.04], [8.73, 7.265, 14.005], [3.741, 6.908, 15.797], [0.608, 2.688, 17.299], [0.998, 4.673, 11.092], [9.792, 2.836, 18.931], [7.251, 5.979, 15.642], [9.612, 3.945, 15.971], [5.525, 0.866, 13.67], [7.3, 1.742, 12.292], [7.513, 2.326, 16.4], [3.078, 3.998, 19.31]]}, "structure_after_r2SCAN": {"cell_angstrom": [10.5, 10.5, 30.0], "elements": "Si O O O O O O Si O Si O O Si O Si Si O O O O O O O Si O Si Si Si O Si O O Si O Si O O O Si Si O O O O O O Si Si O O O O O O Si Si O O O O O Si Si O O O O Si O Si O Si Hf O O Hf O O Hf Hf Hf O O Hf O O Hf O O O O O O Hf Hf O O Hf O O O O O O O O Hf O O Hf O O Hf Hf O O Hf O O O O O O Hf O Hf O O O Hf O O O Hf Hf Hf Hf O O O O O Hf Hf O O O O O Yb O O O Mo O O O Mo O O Mo Yb O O O O Yb O Yb Mo", "tags": "11101010101011101001100101010110001111101001011000011100110100110100000121111222111222112121221211121112111222122122121122212111121221212121222211111111111111111111111111", "positions_angstrom": [[3.42, 10.374, 15.439], [2.681, 2.613, 11.78], [2.534, 3.057, 18.801], [4.388, 4.452, 6.167], [8.148, 8.372, 11.733], [7.135, 4.186, 6.1], [0.491, 9.734, 12.032], [8.097, 5.47, 6.476], [4.453, 0.513, 11.475], [2.338, 1.19, 5.912], [6.474, 1.518, 9.855], [5.652, 2.505, 7.545], [6.023, 7.839, 9.623], [6.938, 6.518, 10.018], [6.98, 5.566, 14.693], [0.326, 8.301, 8.537], [2.734, 6.56, 15.849], [5.387, 7.601, 8.145], [7.51, 8.94, 7.078], [2.952, 9.013, 12.016], [9.39, 6.033, 11.622], [2.685, 3.723, 7.88], [7.8, 0.941, 7.669], [1.246, 3.079, 11.174], [9.202, 10.196, 5.523], [6.783, 2.618, 11.001], [0.176, 9.542, 5.854], [8.442, 7.004, 12.507], [9.549, 5.746, 5.775], [3.979, 1.997, 11.032], [6.989, 9.131, 9.6], [5.148, 8.707, 5.883], [6.307, 1.23, 8.316], [0.181, 9.492, 7.468], [1.492, 8.675, 11.393], [9.201, 2.189, 14.24], [9.439, 8.237, 9.388], [1.243, 7.153, 11.946], [7.316, 5.134, 9.233], [5.132, 10.328, 6.139], [7.039, 4.023, 15.03], [1.743, 5.409, 5.939], [5.978, 4.854, 8.381], [0.135, 2.565, 12.232], [0.517, 6.892, 7.746], [3.608, 1.945, 9.468], [0.456, 5.783, 11.949], [0.481, 6.482, 6.172], [0.49, 7.967, 5.387], [2.345, 2.781, 5.454], [3.814, 0.568, 5.594], [4.882, 8.232, 10.678], [1.45, 8.579, 9.723], [7.26, 6.088, 13.159], [2.765, 4.144, 6.309], [6.256, 7.944, 6.814], [7.522, 3.924, 10.334], [0.433, 5.038, 13.426], [8.501, 5.274, 8.051], [5.229, 2.949, 11.507], [6.557, 0.323, 5.476], [7.849, 10.387, 6.407], [4.501, 9.363, 11.788], [8.895, 0.137, 10.6], [1.267, 0.123, 5.282], [1.056, 2.456, 9.684], [5.297, 0.058, 7.765], [2.272, 2.344, 8.625], [1.971, 1.234, 7.495], [5.749, 4.013, 6.991], [7.004, 6.656, 6.196], [8.45, 9.155, 10.291], [10.801, 2.839, 24.084], [10.425, 9.788, 18.739], [7.93, 4.546, 20.79], [1.385, 6.368, 20.435], [10.642, 1.166, 20.719], [4.403, 4.588, 24.51], [2.961, 8.087, 22.988], [5.552, 6.336, 24.076], [6.303, 10.358, 17.147], [6.886, 1.481, 18.063], [4.065, 4.636, 17.426], [10.799, 6.338, 24.092], [6.801, 6.337, 22.492], [6.843, 1.086, 24.458], [1.138, 2.839, 20.461], [4.844, 2.632, 19.364], [9.652, 8.089, 24.519], [7.516, 1.092, 20.709], [9.655, 1.095, 24.518], [2.694, 1.099, 20.694], [9.652, 4.587, 24.514], [5.55, 9.834, 24.082], [3.447, 1.02, 18.764], [1.551, 9.832, 22.507], [8.032, 6.456, 18.9], [9.32, 4.806, 19.252], [5.48, 4.993, 19.828], [1.594, 4.59, 24.457], [5.417, 6.123, 14.972], [2.586, 9.624, 18.984], [10.702, 8.115, 20.627], [4.079, 9.835, 22.694], [2.727, 8.02, 20.94], [1.771, 1.037, 17.64], [3.911, 8.206, 19.333], [9.33, 2.84, 22.695], [1.595, 1.088, 24.457], [8.216, 8.089, 22.985], [6.728, 0.944, 15.529], [4.403, 8.086, 24.509], [10.802, 9.838, 24.094], [6.814, 6.366, 20.437], [9.33, 9.841, 22.708], [4.075, 6.337, 22.693], [1.124, 9.984, 20.428], [1.558, 2.837, 22.501], [10.679, 4.696, 20.825], [7.615, 9.348, 18.574], [1.549, 6.341, 22.505], [4.082, 2.836, 22.7], [6.844, 4.593, 24.457], [6.838, 2.718, 19.691], [4.404, 1.085, 24.513], [6.76, 9.748, 20.332], [10.591, 6.364, 18.834], [9.878, 1.481, 16.741], [3.031, 6.29, 19.1], [8.217, 1.09, 22.99], [5.094, 10.165, 19.229], [9.328, 6.34, 22.704], [6.843, 8.083, 24.453], [9.352, 8.082, 19.071], [8.214, 4.59, 22.985], [10.775, 10.267, 16.773], [5.55, 2.837, 24.089], [1.88, 9.993, 15.616], [6.804, 2.843, 22.506], [8.054, 8.143, 20.85], [1.593, 8.089, 24.466], [6.804, 9.833, 22.5], [2.965, 4.586, 22.984], [2.966, 1.086, 22.986], [3.916, 0.928, 14.387], [7.9, 3.703, 18.298], [9.784, 8.194, 16.934], [2.751, 4.542, 20.819], [4.778, 7.719, 17.503], [9.552, 0.675, 12.447], [5.538, 7.926, 20.424], [1.457, 2.711, 14.858], [4.245, 10.711, 16.885], [10.481, 3.429, 14.262], [9.466, 9.855, 15.009], [4.125, 8.854, 15.103], [5.594, 9.438, 12.963], [8.703, 8.228, 15.466], [7.086, 8.872, 15.889], [9.28, 7.558, 13.826], [4.27, 7.226, 15.849], [1.019, 2.864, 17.052], [1.146, 4.687, 10.996], [10.494, 3.267, 18.807], [7.939, 6.45, 15.667], [9.978, 4.083, 15.876], [5.83, 0.93, 13.542], [7.442, 1.861, 12.264], [8.001, 2.587, 16.309], [3.87, 4.447, 19.109]]}, "run_times": ["melt and quench of 2 cells with the learned potential PET-MAD, 64 runs (170 atoms): 2,215 to 4,688 s each on 4 vCPUs (AMD EPYC, Intel Xeon).", "r²SCAN relaxation in VASP, 128 runs (170 atoms): 1,305 to 7,396 s each on 16 vCPUs (AMD EPYC, Intel Xeon).", "HSE06 single point in VASP, 4 runs (170 atoms): 1,923 to 3,424 s each on 16 vCPUs (AMD EPYC, Intel Xeon)."]}